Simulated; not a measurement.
{"formula": "K2ScNpSe4", "space_group": "P2/m", "property": "Bader charges", "method": {"name": "r²SCAN+rVV10, with Bader's analysis of the density", "program": "our DFT code", "known_error": "In our tests on over 100 crystals, our DFT code's and VASP's mean charges of an element differed by 0.01 e in the median, and by about 0.3 e at most, in perchlorates, where our DFT code's match a calculation with all the electrons."}, "notes": ["A Bader charge is not an oxidation state: in a salt it's usually smaller, and in an alloy it also counts how the atoms share the space.", "Our own script averages the atoms' charges, and gives any maximum of the density on a bond between two like atoms of a non-metal or metalloid to those atoms.", "The values leave out spin–orbit coupling.", "The remaining notes are on the crystal's structure and ground state.", "A partly filled 5f shell has several states in r²SCAN, and a calculation can end in one that is up to 0.1 eV per atom above the lowest, with another gap and another ranking of the magnetic orders.", "The ground state's moments on neptunium are the spins alone, without the orbital moments that spin–orbit coupling brings. The real moments on neptunium, and their order, may be quite different, or they may vanish.", "r²SCAN puts the filled 5f levels of neptunium too high and the empty ones too low, so the real gap may be much wider than r²SCAN's.", "r²SCAN+rVV10 can choose the wrong magnetic order, or give one to a crystal that really has none."], "caution": "The crystal's structure or ground state is in some doubt; see the notes after the results.", "values": {"mean_charges_e": {"K": 0.79, "Sc": 1.83, "Np": 1.79, "Se": -1.3}, "mean_basin_volumes_Å3": {"K": 21.2, "Sc": 11.4, "Np": 21.8, "Se": 37.2}}, "structure": {"cell": {"a": 7.177, "b": 4.14, "c": 7.914, "beta": 107.53}, "sites": [["K", "1a", 0, 0, 0], ["K", "1e", 0.5, 0.5, 0], ["Sc", "1f", 0, 0.5, 0.5], ["Np", "1g", 0.5, 0, 0.5], ["Se", "2m", 0.2184, 0, 0.7011], ["Se", "2n", 0.2469, 0.5, 0.2917]], "relaxed_in": "r²SCAN+rVV10", "starting_structure": "a calculated one from the Alexandria database"}, "ground_state": {"method": "r²SCAN+rVV10", "program": "our DFT code", "energy_above_hull_meV_per_atom": 21, "magnetic_order": "ferromagnetic", "kind_of_order_is_decided_in_this_method": false}, "notes_on_the_results": {"notes": ["The remaining notes are on the crystal's structure and ground state.", "The magnetic order is undecided, since the lowest states are too close to rank with confidence.", "The gap depends on the order: in r²SCAN+rVV10 and on the same k-points, another state, with opposed spins and no net moment, has a gap that is 0.09 eV wider."]}, "run_times": {"this_property": ["Our DFT code, r²SCAN+rVV10 single point with Bader charges (8 atoms, 240 k-points, spin-polarised): 86 s on 16 vCPUs (Intel Xeon)."]}}